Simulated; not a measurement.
{"formula": "Hf2FeRh", "space_group": "P4/mmm", "property": "electric field gradients and quadrupole couplings", "method": {"name": "r²SCAN", "program": "dft", "known_error": "In our tests on 74 crystals, none a known magnet or with a U, 83 quadrupole couplings lay typically 10% from the measured ones, but small ones can be far off, and in four salts with nearly degenerate d orbitals Fe's Mössbauer splittings were mostly 1.6 to 3 times too large."}, "notes": ["The gradients are for atoms at rest. Vzz is the tensor's principal value of largest size. A coupling is the size of eQVzz/h, for the isotope's tabulated quadrupole moment Q (Stone, IAEA, INDC(NDS)-0833, 2021).", "Spin–orbit coupling is left out, which can move the gradients at and beside Hf. In our tests it moved some heavy elements' by next to nothing, and Bi's in Bi₂Se₃ by over half.", "The gradients are those of the magnetic state, whose order, uneven filling of the orbitals or slight distortion can give a site a gradient or an asymmetry that the structure's symmetry forbids. Where it makes a site's atoms differ, the largest is given. An NQR line leaves out the hyperfine field of that order, which would split it.", "The remaining notes are on the crystal's structure and ground state.", "r²SCAN puts the magnetic metals Cr, Fe and Co too low in energy beside many of their compounds, so one that has been made can seem unstable, most of all where that element is among its competing phases.", "r²SCAN can give a metal moments that are too large, or that the real one lacks, and can choose the wrong order."], "caution": "Some of these results are doubtful; see the notes after them.", "values": {"sites": {"Hf": {"Vzz_1e21_V_per_m2": 1.21, "asymmetry": 0.53, "Vzz_axis": "at right angles to c", "isotope": "177Hf", "quadrupole_coupling_size_MHz": 98.7, "highest_NQR_line_MHz": 20.5}, "Fe": {"Vzz_1e21_V_per_m2": -1.08, "asymmetry": 0.0}, "Rh": {"Vzz_1e21_V_per_m2": 4.37, "asymmetry": 0.0}}}, "structure": {"cell": {"a": 4.516, "c": 3.245}, "sites": [["Hf", "2e", 0, 0.5, 0.5], ["Fe", "1a", 0, 0, 0], ["Rh", "1c", 0.5, 0.5, 0]], "relaxed_in": "r²SCAN", "starting_structure": "a calculated one from the Alexandria database"}, "ground_state": {"method": "r²SCAN", "program": "dft", "energy_above_hull_meV_per_atom": 40, "magnetic_order": "antiferromagnetic"}, "notes_on_the_results": {"notes": ["At Hf, a coarser mesh of k-points changes the gradient by 7%.", "At Fe and Rh, a coarser mesh of k-points may change the gradient by up to a quarter, or by 0.04 × 10²¹ V/m² where it is small.", "The remaining notes are on the crystal's structure and ground state.", "Another structure of this formula, one from Alexandria in space group P4/mmm too but with its atoms arranged differently, lies 25 meV per atom below the crystal."]}, "run_times": {"this_property": ["r²SCAN single point with electric field gradients, 2 runs (8 atoms, spin-polarised): 61 s (1,372 k-points) and 78 s (2,916 k-points) on 16 vCPUs (Intel Xeon)."]}}